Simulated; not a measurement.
{"formula": "NbZn13", "space_group": "C2/m", "property": "Bader charges", "method": {"name": "r²SCAN, with Bader's analysis of the density", "program": "our DFT code", "known_error": "In our tests on over 100 crystals, our DFT code's and VASP's mean charges of an element differed by 0.01 e in the median, and by about 0.3 e at most, in perchlorates, where our DFT code's match a calculation with all the electrons."}, "notes": ["Sites are numbered by element in the order of the structure's list, and are given only where an element's atoms differ by 0.05 e or more.", "A Bader charge is not an oxidation state: in a salt it's usually smaller, and in an alloy it also counts how the atoms share the space.", "Our own script averages the atoms' charges, and gives any maximum of the density on a bond between two like atoms of a non-metal or metalloid to those atoms.", "Electrons between the atoms, as in an electride, count as an atom's unless the density has a maximum there."], "structure": {"cell": {"a": 10.43, "b": 7.867, "c": 5.368, "beta": 100.53}, "sites": [["Nb", "2a", 0, 0, 0], ["Zn", "2c", 0, 0, 0.5], ["Zn", "4i", 0.2377, 0, 0.8782], ["Zn", "4i", 0.3773, 0, 0.5279], ["Zn", "8j", 0.0744, 0.2918, 0.8066], ["Zn", "8j", 0.1746, 0.1943, 0.3038]], "relaxed_in": "r²SCAN", "starting_structure": "a calculated one from the Open Quantum Materials Database"}, "values": {"mean_charges_e": {"Nb": 0.61, "Zn": -0.05}, "charges_of_unlike_sites_e": {"Zn1": -0.11, "Zn2": -0.02, "Zn3": -0.14, "Zn4": 0.0, "Zn5": -0.05}, "mean_basin_volumes_Å3": {"Nb": 15.2, "Zn": 15.5}}, "ground_state": {"method": "r²SCAN", "program": "our DFT code", "energy_above_hull_meV_per_atom": 69, "magnetic_order": "none"}, "run_times": {"this_property": ["Our DFT code, r²SCAN single point with Bader charges (14 atoms, 448 k-points): 33 s on 16 vCPUs (AMD EPYC)."]}}